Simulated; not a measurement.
{"formula": "CaPd2Ga2", "space_group": "I4/mmm", "property": "optical response and colour of a metal", "method": {"name": "r²SCAN", "program": "dft", "known_error": "In our tests on 21 metals, its reflectance near 633 nm missed the measured one by 4 percentage points in the median, but by 19 to 28 in copper, TiN and AuAl₂, and in an earlier test by 38 in VN."}, "notes": ["The spectrum is that of independent particles, without local fields or spin–orbit coupling. The free electrons' damping isn't calculated, but taken as 0.1 eV. The transitions between bands are smeared by 0.1 eV, and their lifetimes, which would smooth peaks and dips, are left out.", "A reflectance is a flat surface's at normal incidence, and the colour is that of its mirror reflection in daylight. They and ε are means over polarisations. The film is free-standing and has that mean ε, and the sunlight is AM1.5G. The sphere is far smaller than the wavelength, and a value for a range is a mean over photon energy.", "The lowest plasmon is taken as the first energy at which ε₁ rises through zero with an ε₂ under 2, or under 5 if that zero is sharp. The strongest peak of energy loss can lie far higher."], "caution": "The crystal's structure or ground state is in some doubt; see the notes after the results.", "structure": {"cell": {"a": 4.186, "c": 10.659}, "sites": [["Ca", "2a", 0, 0, 0], ["Pd", "4d", 0, 0.5, 0.25], ["Ga", "4e", 0, 0, 0.3795]], "relaxed_in": "r²SCAN", "starting_structure": "a calculated one from the Open Quantum Materials Database"}, "values": {"unscreened_plasma_energy_of_free_electrons_eV": 5.07, "least_unscreened_plasma_energy_over_polarisations_eV": 4.86, "polarisation_of_plasmon_and_onset": "along c", "lowest_plasmon_eV": 3.11, "interband_onset_eV": null, "width_of_clear_window_above_plasmon_eV": 0.0, "reflectance_percent": {"450 nm": 54, "550 nm": 70, "633 nm": 73, "650 nm": 74}, "permittivity_at_633_nm": {"ε1": -13, "ε2": 12}, "interband_ε2": {"0.5 eV": 89, "0.75 eV": 51, "1 eV": 35, "1.25 eV": 23, "1.5 eV": 20, "2 eV": 11, "3 eV": 6.1, "5 eV": 6.3}, "plasmonic_quality_−ε1/ε2_at_633_nm": 1.1, "colour_CIELAB": {"L*": 87, "a*": -2, "b*": 13, "C*": 13}, "sunlight_absorbed_by_an_opaque_piece_percent": 30, "daylight_through_a_10_nm_film_percent": 39, "width_of_hyperbolic_range_eV": 0.0, "absorption_of_a_small_sphere_in_water_um2_per_um3": {"400 to 700 nm": 33, "700 to 1350 nm": 4.2}, "mean_interband_ε2_from_800_to_2500_nm": 40}, "ground_state": {"method": "r²SCAN", "program": "dft", "energy_above_hull_meV_per_atom": 19, "magnetic_order": "none"}, "notes_on_the_results": {"notes": ["The free electrons' plasma energy is 5.07 eV (4.9 across c and 5.5 along c). The plasmon is given for light polarised along c, where the crystal conducts best. With the transitions between bands, the lowest plasmon lies at 3.11 eV, where that polarisation's ε₁ rises through zero and ε₂, with the free electrons' part, is 2.8. With such a loss a zero counts only if its width is under a fifth of its energy, and this one's width is 0.56 eV. By axis, the lowest plasmons are: none under 8 eV (a zero at 4.68 eV is too damped) across c and 3.11 eV along c.", "Up to 8 eV, the mean ε₂ of the transitions between bands has a local peak of 6.4 at 5.1 eV. For light polarised along c, the ε₂ of the transitions between bands is already over 1 at 0.3 eV, the lowest energy that is looked at, so no onset is given. It is over 1 at the plasmon, so no clear window, in which it would stay under 1, opens there.", "At 633 nm, by axis, ε is −13 + 14i across c and −15 + 7.6i along c. Depending on the polarisation, it reflects 70% across c and 80% along c, a contrast of 11 points by the unrounded values.", "Between 0.5 and 5 eV, a small sphere of it in water absorbs with its most prominent peak at 2.81 eV, where its cross-section for each volume is 63 μm² per μm³ and ε is −3.3 + 2.6i. The sphere's plasmon needs ε₁ near −3.5 and a small ε₂.", "From 3.11 eV to 4.68 eV, ε₁ is negative for one polarisation and positive for another, and that is the widest of several such stretches. But to count as hyperbolic it has to be larger in size than ε₂ in both, and no such range is 0.05 eV wide. Within that stretch it comes nearest at 3.36 eV, where ε is −2.7 + 6.3i across c and 1.7 + 4.4i along c.", "The remaining notes are on the crystal's structure and ground state.", "Another structure of this formula, one from Alexandria in space group P4/nmm, lies 7 meV per atom below the crystal."]}, "run_times": {"this_property": ["r²SCAN single point with independent-particle optics (5 atoms, 800 k-points, 400-point k-mesh for the optics, 81 bands, k·p interpolation between the k-points): 96 s on 4 vCPUs (Intel Xeon)."]}}